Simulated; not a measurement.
{"formula": "La3AuAl3Ge2", "space_group": "P-62m", "property": "optical response and colour of a metal", "method": {"name": "r²SCAN", "program": "dft", "known_error": "In our tests on 21 metals, its reflectance near 633 nm missed the measured one by 4 percentage points in the median, but by 19 to 28 in copper, TiN and AuAl₂, and in an earlier test by 38 in VN."}, "notes": ["The spectrum is that of independent particles, without local fields or spin–orbit coupling. The free electrons' damping isn't calculated, but taken as 0.1 eV. The transitions between bands are smeared by 0.1 eV, and their lifetimes, which would smooth peaks and dips, are left out.", "A reflectance is a flat surface's at normal incidence, and the colour is that of its mirror reflection in daylight. They and ε are means over polarisations. The film is free-standing and has that mean ε, and the sunlight is AM1.5G. The sphere is far smaller than the wavelength, and a value for a range is a mean over photon energy. The dip is the lowest clear local minimum from 390 to 750 nm, and its place is only rough.", "r²SCAN misplaces the f levels of La, so the transitions from or to them are unreliable.", "The lowest plasmon is taken as the first energy at which ε₁ rises through zero with an ε₂ under 2, or under 5 if that zero is sharp. The strongest peak of energy loss can lie far higher. Over 8 eV ε₁ often grazes zero, so the plasmon can be many eV wide, and another zero could have counted. Its energy hasn't been tested against measurement."], "structure": {"cell": {"a": 7.389, "c": 4.429}, "sites": [["La", "3f", 0.4146, 0, 0], ["Au", "1a", 0, 0, 0], ["Al", "3g", 0.7762, 0, 0.5], ["Ge", "2d", "1/3", "2/3", 0.5]], "relaxed_in": "r²SCAN", "starting_structure": "a calculated one from the Alexandria database"}, "values": {"unscreened_plasma_energy_of_free_electrons_eV": 2.67, "least_unscreened_plasma_energy_over_polarisations_eV": 2.03, "polarisation_of_plasmon_and_onset": "across c", "lowest_plasmon_eV": 13.65, "interband_onset_eV": null, "reflectance_percent": {"450 nm": 54, "550 nm": 56, "633 nm": 54, "650 nm": 55}, "permittivity_at_633_nm": {"ε1": 4.0, "ε2": 24}, "dip_in_reflectance": {"wavelength_nm": 620, "reflectance_percent": 54}, "interband_ε2": {"0.5 eV": 32, "0.75 eV": 28, "1 eV": 33, "1.25 eV": 32, "1.5 eV": 32, "2 eV": 24, "3 eV": 19, "5 eV": 7.1}, "colour_CIELAB": {"L*": 79, "a*": -1, "b*": 1, "C*": 2}, "sunlight_absorbed_by_an_opaque_piece_percent": 43, "daylight_through_a_10_nm_film_percent": 18, "width_of_hyperbolic_range_eV": 0.0, "absorption_of_a_small_sphere_in_water_um2_per_um3": {"400 to 700 nm": 12, "700 to 1350 nm": 3.8}, "mean_interband_ε2_from_800_to_2500_nm": 31}, "ground_state": {"method": "r²SCAN", "program": "dft", "energy_above_hull_meV_per_atom": 83, "magnetic_order": "none"}, "notes_on_the_results": {"notes": ["The free electrons' plasma energy is 2.67 eV (2.9 across c and 2.0 along c). The plasmon is given for light polarised across c, where the crystal conducts best. That polarisation's ε₁ first rises through zero at 0.51 eV, but with an ε₂ of 47 that is too damped to count as a plasmon. The lowest zero that is sharp, or has little loss, is the plasmon at 13.65 eV.", "Up to 8 eV, the mean ε₂ of the transitions between bands has local peaks of 39 at 0.4 eV and 33 at 1.4 eV. For light polarised across c, the ε₂ of the transitions between bands is already over 1 at 0.3 eV, the lowest energy that is looked at, so no onset is given. A clear window, in which it stays under 1 just above the plasmon, is looked for only where the plasmon lies under 5 eV.", "At 633 nm, depending on the polarisation, it reflects 56% across c and 50% along c, a contrast of 6 points.", "The absorption of a small sphere of it in water has no strong, clear peak between 0.5 and 5 eV, but rises to 75 μm² per μm³ by 5 eV. The sphere's plasmon needs ε₁ near −3.5 and a small ε₂.", "From 2.16 eV to 3.08 eV, ε₁ is negative for one polarisation and positive for another, and that is the widest of several such stretches. But to count as hyperbolic it has to be larger in size than ε₂ in both, and no such range is 0.05 eV wide. Within that stretch it comes nearest at 2.86 eV, where ε is −4.3 + 20i across c and 3.9 + 19i along c."]}, "run_times": {"this_property": ["r²SCAN single point with independent-particle optics (9 atoms, 360 k-points, 141 bands, k·p interpolation between the k-points): 1.7 min on 4 vCPUs (AMD EPYC)."]}}